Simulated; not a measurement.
{"formula": "Ag2SbTeSe4", "space_group": "C2/c", "property": "band gap", "method": {"name": "HSE06, without phonons or spin–orbit coupling, but for the values that name the coupling", "program": "dft", "known_error": "In our tests HSE06 closed several narrow gaps, of up to 0.3 eV, and an optical one of 0.75 eV. A zero can also be false where the real crystal has a lower symmetry."}, "notes": ["The calculation keeps the crystal's symmetry, so it could miss a gap that needs orbitals or charges to order, or atoms to pair."], "values": {"band_gap_eV": 0.0, "band_gap_with_spin_orbit_eV": 0.0}, "structure": {"cell": {"a": 11.441, "b": 11.313, "c": 8.157, "beta": 132.65}, "sites": [["Ag", "4a", 0, 0, 0], ["Ag", "4c", 0.25, 0.25, 0], ["Sb", "4b", 0, 0.5, 0], ["Te", "4d", 0.25, 0.25, 0.5], ["Se", "8f", 0.0365, 0.2457, 0.561], ["Se", "8f", 0.2461, 0.4982, 0.4844]], "relaxed_in": "r²SCAN", "starting_structure": "a calculated one from the Alexandria database"}, "ground_state": {"method": "r²SCAN", "program": "dft", "energy_above_hull_meV_per_atom": 62, "band_gap_eV": 0.0, "band_gap_with_spin_orbit_eV": 0.0, "magnetic_order": "none"}, "notes_on_the_results": {"notes": ["When HSE06 is made self-consistent with spin–orbit coupling, there is still no gap."]}, "run_times": {"this_property": ["HSE06 single point with band energies (16 atoms, 48 k-points, bands at 8 k-points): 33 s on 32 vCPUs (AMD EPYC).", "HSE06 single point (16 atoms, 48 k-points): 29 s on 32 vCPUs (AMD EPYC).", "r²SCAN+SOC single point with band energies (16 atoms, 4×4×4 k-mesh, with a search for the band edges over many further k-points): 46 s on 16 vCPUs (AMD EPYC).", "HSE06+SOC single point with band energies (16 atoms, 48 k-points, bands at 4 k-points): 13 min on 16 vCPUs (AMD EPYC).", "Together these used 4.1 vCPU-hours."]}}